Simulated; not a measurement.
{"formula": "La2Mo2O7", "space_group": "Pnnm", "property": "thermal expansion", "method": {"name": "harmonic phonons by finite displacements in r²SCAN+U", "program": "Our DFT code for the forces and phonopy 4.13 for the interpolation, with our own scripts for the force constants and sums", "known_error": "In our tests of r²SCAN, 11 of 136 crystals with a measured structure had an imaginary mode, and in 7 crystals whose lowest mode was at 20i to 73i cm⁻¹, VASP's lay within 9 cm⁻¹ of it."}, "notes": ["Its magnetic state has less symmetry than its space group, as has any distortion that comes with it, which can split modes, and where it makes two kinds of one named point, the softer is listed.", "Wavevectors q are in the reciprocal axes of the conventional cell.", "The remaining notes are on the crystal's structure and ground state.", "A real form can lie above another if it is made at high pressure or temperature. DFT can also misrank two forms, as r²SCAN puts rutile above anatase, and hcp Co above bcc.", "The gap in r²SCAN+U may be too narrow, but a U on Mo or W can also open a gap in a crystal that is really a metal.", "r²SCAN+U can choose the wrong magnetic order, or give one to a crystal that really has none."], "caution": "Some of these results are doubtful; see the notes after them.", "structure": {"cell": {"a": 6.041, "b": 12.414, "c": 3.929}, "sites": [["La", "4g", 0.3973, 0.3445, 0], ["Mo", "4g", 0.311, 0.0534, 0], ["O", "2a", 0, 0, 0], ["O", "4g", 0.1459, 0.201, 0], ["O", "4g", 0.2295, 0.5438, 0], ["O", "4g", 0.3882, 0.884, 0]], "relaxed_in": "r²SCAN+U (U = 2.7 eV on Mo)", "starting_structure": "a measured one from the Crystallography Open Database"}, "values": {"mean_linear_expansion_at_300_K_1e-6_per_K": null}, "ground_state": {"method": "r²SCAN+U", "program": "our DFT code", "energy_above_hull_meV_per_atom": 67, "magnetic_order": "antiferromagnetic"}, "notes_on_the_results": {"notes": ["No expansion was calculated, since the quasi-harmonic approximation needs every phonon to be real.", "There are imaginary modes at 2 of the 12 wavevectors that were calculated. The lowest calculated mode is 37i cm⁻¹ at q = (1/2, 0, 1/2). It has 88% of its kinetic energy on O and 11% on La. O moves furthest. So the crystal would distort at 0 K, unless zero-point motion prevents it. Heat can make such a structure stable, which harmonic phonons can't show.", "The remaining notes are on the crystal's structure and ground state.", "The crystal lies 67 meV per atom above another structure of this formula, one built by analogy with a form of Sm₂Mo₂O₇, in space group I4_1/a.", "A U works against bonds between atoms of Mo or W, and favours moments in their place: in our tests with r²SCAN, it removed the pairs of MoO₂'s measured structure, and took the real La₂Mo₂O₇ from 9 to 67 meV per atom above the hull. This crystal has such bonds, so its energy above the hull is probably too high. Here such atoms have moments and lie near enough to bond, so those moments, the structure and any gap may be false."]}, "run_times": {"this_property": ["Our DFT code, r²SCAN+U single point, 222 runs (spin-polarised): from 2.0 min (44 atoms, 64 k-points) to 12 min (88 atoms, 32 k-points) on 16 vCPUs (AMD EPYC), summing to 23 h.", "Our DFT code, PBEsol+U single point, 2 runs (44 atoms, 16 k-points, spin-polarised): 39 to 71 s each on 4 vCPUs (AMD EPYC).", "Our DFT code, PBEsol+U single point (44 atoms, 72 k-points, spin-polarised): 33 s on 16 vCPUs (AMD EPYC).", "Our DFT code, PBEsol+U search for the lowest filling of the orbitals (44 atoms, 4 k-points, spin-polarised, light settings): 4.8 min on 4 vCPUs (AMD EPYC).", "Our DFT code, PBEsol+U relaxation (44 atoms, 16 k-points, spin-polarised, 7 steps): 46 s on 16 vCPUs (AMD EPYC).", "Our DFT code, PBEsol+U single point with band energies, 3 runs (44 atoms, 72 k-points, spin-polarised): from 63 s (bands at 36 k-points) to 79 s (bands at 59 k-points) on 16 vCPUs (AMD EPYC), summing to 3.5 min.", "Our DFT code, PBEsol+U DFPT permittivity and Born charges with their ground state (44 atoms, 48 k-points, 192-point k-mesh for the field's response in a reduced basis, spin-polarised): 12 min on 32 vCPUs (AMD EPYC).", "phonopy, phonon spectrum and thermal properties from given force constants (22 atoms): 10 s on 4 vCPUs (Intel Xeon).", "phonopy, phonon density of states from given force constants (22 atoms): 2 s on 4 vCPUs (Intel Xeon).", "Together these used 371 vCPU-hours."]}}